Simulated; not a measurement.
{"formula": "Cr5Rh6Cu", "space_group": "Immm", "property": "relaxed structure and formation energy", "method": {"name": "r²SCAN", "program": "dft", "known_error": "On magnetic metals in our tests, it missed measured formation enthalpies by 0.08 eV per atom and volumes by 2% on average. Its competing phases and elements may have used any of our builds. Put on one zero, their energies agreed within 0.13 meV per atom in nine of ten, but about one magnetic run in fifty ended in another state."}, "notes": ["A learned potential took the relaxation's first steps, and DFT finished it. No distortion of lower symmetry was looked for, except any that an order of spins or orbitals brings, so the crystal may be unstable against one.", "In our tests the cohesive energies of 22 transition metals missed by 0.4 eV per atom on average, and a compound carries its elements' errors in proportion.", "The states at the Fermi level are averaged over about 0.1 eV.", "A label such as Cr1 counts that element's sites, in the structure's order.", "The formation energy is relative to antiferromagnetic bcc Cr, fcc Rh and fcc Cu.", "Our list of phases has no other structure of this formula, so none was compared.", "r²SCAN puts the magnetic metals Cr, Fe and Co too low in energy beside many of their compounds, so one that has been made can seem unstable, most of all where that element is among its competing phases. In our tests, the formation energies of CoSb, Co₂P, Zr₂Co, HfCo₂, FeGe, FeSi and Cr₃Si lay about 0.1 to 0.2 eV per atom above measured ones, but those of Pt's alloys with Cr or Fe (CrPt₃, FePt, FePt₃ and Fe₃Pt) lay about as far below.", "r²SCAN can give a metal moments that are too large, or that the real one lacks, and can choose the wrong order.", "r²SCAN's large moments on Cr made several metals' volumes over 5% too large in our tests."], "structure": {"cell": {"a": 3.85, "b": 7.245, "c": 11.546}, "sites": [["Cr", "2a", 0, 0, 0], ["Cr", "4i", 0, 0, 0.3312], ["Cr", "4j", 0.5, 0, 0.1637], ["Rh", "4h", 0, 0.2448, 0.5], ["Rh", "8l", 0, 0.2528, 0.1657], ["Cu", "2d", 0.5, 0, 0.5]], "relaxed_in": "r²SCAN", "before_relaxation": {"source": "a calculated one from the Alexandria database", "space_group": "Immm", "cell": {"a": 3.835, "b": 7.216, "c": 11.581}, "sites": [["Cr", "2a", 0, 0, 0], ["Cr", "4i", 0, 0, 0.3293], ["Cr", "4j", 0.5, 0, 0.1598], ["Rh", "4h", 0, 0.2479, 0.5], ["Rh", "8l", 0, 0.2492, 0.1677], ["Cu", "2d", 0.5, 0, 0.5]]}}, "values": {"formation_energy_eV_per_atom": -0.12, "energy_above_hull_meV_per_atom": 25, "cohesive_energy_eV_per_atom": 4.62, "band_gap_eV": 0.0, "states_at_fermi_level_per_eV_per_atom": 0.85, "unenhanced_sommerfeld_coefficient_mJ_per_K2_per_mol_of_atoms": 2.01, "density_g_per_cm3": 9.7, "volume_Å3_per_atom": 13.42, "magnetic_order": "antiferromagnetic", "kind_of_order_is_decided_in_this_method": true, "net_moment_μB_per_formula_unit": 0.0, "dimensions_of_bonding": 3, "is_polar": false, "nearest_neighbours_Å": {"Rh–Cu": 2.62, "Cr–Rh": 2.63}, "neighbours": {"Cr1": "8 Rh (4 at 2.65 and 4 at 2.67 Å) and 4 Cr at 2.70 Å [cuboctahedron]", "Cr2": "8 Rh (6 at 2.63 and 2 at 2.65 Å), 2 Cr at 2.73 Å and 2 Cu at 2.74 Å [cuboctahedron]", "Cr3": "8 Rh (2 at 2.64 and 6 at 2.66 Å) and 4 Cr (2 at 2.70 and 2 at 2.73 Å) [cuboctahedron]", "Rh1": "2 Cu at 2.62 Å, 6 Cr (2 at 2.63, 2 at 2.64 and 2 at 2.67 Å) and 4 Rh at 2.71 Å [cuboctahedron]", "Rh2": "1 Cu at 2.62 Å, 7 Cr (2 at 2.63, 2 at 2.65 and 3 at 2.66 Å) and 4 Rh (2 at 2.71 and 2 at 2.74 Å) [cuboctahedron]", "Cu": "8 Rh at 2.62 Å and 4 Cr at 2.74 Å [cuboctahedron]"}, "shortest_distances_of_other_pairs_Å": {"Cu–Cu": 3.85}, "lowest_mixture_of_other_formulas": [{"formula": "CrRh", "space_group": "Pmma", "share_of_atoms": 0.75, "formation_energy_eV_per_atom": -0.159, "structure_is_by_analogy": true}, {"formula": "CrRh3", "space_group": "Pm-3m", "share_of_atoms": 0.167, "formation_energy_eV_per_atom": -0.155, "structure_is_from": "the Materials Project"}, {"formula": "Cu", "share_of_atoms": 0.083}], "energy_above_that_mixture_meV_per_atom": 25}, "notes_on_the_results": {"notes": ["The hull is built from a list of measured and predicted phases of these elements, in the same method. Most of those were relaxed by a learned potential and then loosely by DFT, which in a few left the potential's cell as it was. Where a further search of such a phase's structure and magnetic order ended lower and lowers the hull, that result counts."]}, "run_times": {"relaxation_and_ground_state": ["The learned potential PET-OMat, first guess at the structure, which DFT may not use (12 atoms): 8 s on 4 vCPUs (AMD EPYC).", "r²SCAN single point, 2 runs (12 atoms): 18 s (72 k-points, spin-polarised) and 24 s (300 k-points, light settings) on 4 vCPUs (Intel Xeon).", "r²SCAN single point, 37 runs (spin-polarised): from 7 s (12 atoms, 360 k-points, light settings) to 1.8 min (24 atoms, 180 k-points, light settings) on 16 vCPUs, summing to 18 min.", "r²SCAN relaxation, 4 runs (spin-polarised): from 37 s (12 atoms, 240 k-points, 7 steps) to 75 s (12 atoms, 288 k-points, 7 steps) on 16 vCPUs, summing to 3.1 min.", "r²SCAN single point with band energies (24 atoms, 270 k-points, bands at 150 k-points, spin-polarised): 1.7 min on 16 vCPUs (Intel Xeon).", "Together these used 6.0 vCPU-hours."]}}